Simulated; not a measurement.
{"material": "amorphous SiO₂/largely crystalline HfO₂ with an oxide layer of 50% Ca and 50% V", "family": "dipole layers between amorphous silica and largely crystalline hafnia", "design": {"dopant": "V", "codopant": "Ca", "share": 50}, "added_cations_1e14_per_cm2": {"Ca": 3.63, "V": 3.63}, "method": "Learned potentials made this structure. NEP89 quenched the two films, and PET-MAD relaxed them, and then, with every mass set to 25 u, melted the middle of the stack at 5000 K, held it at 3200 K for 4.5 ps, cooled it to 1400 K in 9 ps and then to 100 K, and relaxed it. r²SCAN at 500 eV (PAW, Γ point, dipole correction) then relaxed it for up to 12 steps, towards 0.12 eV/Å. Atoms tagged 0 stayed where the potentials put them, and those tagged 2 moved as one body. The undoped stacks' and crystalline oxides' values were calculated beforehand in the DFT code, with the same PAW files. A threshold shift is the vacuum step of a blank, which is the same stack with a layer of HfO₂, less this stack's.", "check_against_measurements": "This method missed its check: for six elements, differences between mean shifts were 0.32 V off, where 0.25 was allowed and predicting no change gives 0.44. That supports a large change's direction, and not its size. The other quantities are unchecked. No measured shift was compared for Ca. No measured shift was compared for V.", "limits": "There is no silicon channel, gate metal or fixed charge, and the layer was put at the interface by hand. The potentials have no explicit long-range electrostatics. PET-MAD's energies favour large dipoles more than r²SCAN's do, so it probably exaggerates differences between layers. The slab's free faces can set its gap. The melt's height is fixed by an assumed volume for each oxide, which the added thickness mostly repeats.", "note": "This is one small glass. Its step scatters from glass to glass by 0.6 to 1.2 V, depending on the layer, so only the mean of many is a prediction. A state's shares are as the DFT code divides it among the atoms, and another division would give other shares.", "zero_of_the_shifts": "The blank only adds HfO₂ to HfO₂, which should shift nothing, yet its vacuum step lies 0.26 ± 0.05 V from that of the stack with no layer, for an unknown cause. So the zero of these shifts is unsure by about that much, and those from the blank were mostly more negative than the measured ones.", "threshold_shift_of_all_cells_V": {"mean": -0.454, "standard_error": 0.074, "cells": 126, "mean_from_the_stack_with_no_layer": -0.197}, "r2SCAN": {"vacuum_step_hafnia_less_silica_eV": -0.105, "slab_gap_eV": 2.212, "highest_filled_state_shares": {"O": 0.95, "Si": 0.0, "Hf": 0.05, "V": 0.0, "Ca": 0.0}, "lowest_empty_state_shares": {"O": 0.28, "Si": 0.01, "Hf": 0.01, "V": 0.7, "Ca": 0.0}, "threshold_shift_V": -1.572, "largest_force_left_eV_per_angstrom": 0.064, "dopants": {"Ca": {"effective_coordination_number": 3.95, "oxygen_bond_angstrom": 2.302, "share_of_its_oxygens_on_Si": 0.14, "share_of_its_oxygens_on_Hf": 0.5}, "V": {"effective_coordination_number": 3.67, "oxygen_bond_angstrom": 1.704, "share_of_its_oxygens_on_Si": 0.29, "share_of_its_oxygens_on_Hf": 0.29}}, "Si_O_Si_bridges": 44, "oxygens_on_one_Si": 8, "O_O_bonds": 0}, "structure_from_the_learned_potentials": {"cell_angstrom": [10.5, 10.5, 29.0], "elements": "O O O O Si O O Si Si Si O O Si O O O O Si Si O O O O O Si Si O Si O O O O O Si Si Si O Si Si Si Si O O O O O O Si O O O O O O O O O O Si Si Si O O Si O O Si O O O Si O O O Hf O O Hf O O O Hf O O Hf O Hf Hf O O O O Hf Hf Hf O O O Hf Hf O O O O O O O Hf Hf Hf Hf O O Hf Hf O O O O Hf O O Hf Hf O Hf O Hf O O O Hf O O O O O O Hf O O O O O O O O O V O Ca O O O V V Ca O O O O V Ca O Ca O", "tags": "0100101111100111011011101001101010000000011100100110101000010000011011102121121212222122211211122112222222111111122211111211211212121212222212111111111111111111111111", "positions_angstrom": [[6.782, 2.084, 7.25], [8.375, 8.667, 10.501], [2.41, 1.189, 8.047], [6.141, 0.869, 5.01], [0.565, 7.51, 16.634], [6.708, 7.78, 6.278], [5.028, 7.371, 11.854], [0.042, 2.166, 10.488], [10.405, 4.995, 9.521], [5.694, 7.749, 13.307], [2.982, 3.752, 12.096], [4.824, 8.987, 5.131], [7.979, 6.825, 6.696], [5.039, 2.126, 11.766], [4.583, 6.201, 9.576], [1.267, 4.935, 10.441], [10.348, 5.186, 7.932], [2.52, 0.423, 9.468], [8.352, 7.266, 9.655], [9.706, 1.882, 7.652], [1.436, 1.241, 10.383], [5.93, 6.221, 13.976], [9.54, 6.237, 10.115], [5.014, 4.557, 7.447], [5.333, 0.809, 10.853], [10.426, 5.354, 6.316], [1.465, 5.712, 5.864], [1.429, 4.151, 11.87], [2.066, 9.392, 9.143], [2.702, 5.34, 8.142], [9.916, 3.444, 9.71], [10.083, 3.88, 5.76], [0.425, 2.842, 11.93], [9.359, 0.531, 8.486], [7.016, 2.098, 5.637], [4.957, 0.007, 5.738], [5.346, 5.989, 5.188], [6.513, 0.741, 8.107], [1.21, 9.049, 7.77], [5.143, 7.518, 5.798], [9.977, 2.309, 6.106], [7.009, 6.508, 10.162], [8.826, 10.201, 12.62], [5.684, 5.762, 16.513], [9.336, 6.486, 5.821], [7.905, 10.429, 8.125], [3.872, 0.278, 10.34], [2.366, 6.455, 7.015], [0.948, 1.643, 5.771], [4.992, 8.753, 14.3], [6.1, 1.297, 9.534], [7.331, 5.355, 6.886], [7.201, 8.216, 12.881], [8.602, 1.874, 5.297], [4.054, 3.595, 9.725], [1.222, 7.476, 7.56], [6.362, 3.542, 5.237], [3.753, 7.246, 6.661], [2.174, 0.802, 6.451], [5.572, 6.235, 10.846], [5.979, 4.816, 6.166], [10.334, 9.829, 8.045], [5.356, 10.391, 7.336], [4.13, 4.898, 8.763], [1.809, 9.721, 6.423], [7.717, 9.756, 18.176], [4.404, 3.557, 11.328], [3.577, 0.885, 5.63], [9.499, 0.968, 10.07], [7.85, 7.45, 15.481], [7.703, 9.384, 11.867], [8.545, 7.534, 8.016], [7.629, 5.583, 22.164], [9.307, 1.698, 20.323], [2.377, 6.702, 22.46], [2.314, 6.945, 20.282], [9.296, 4.216, 20.091], [9.379, 1.45, 22.462], [0.609, 9.852, 18.33], [7.627, 8.109, 21.972], [5.468, 4.762, 11.566], [4.127, 4.118, 23.56], [4.119, 2.862, 21.977], [5.878, 8.074, 23.923], [2.377, 1.453, 22.462], [0.544, 8.878, 15.741], [5.88, 6.7, 22.455], [4.127, 9.367, 23.558], [2.38, 5.268, 23.99], [9.683, 7.094, 17.262], [9.576, 0.612, 16.411], [0.624, 8.108, 21.974], [7.641, 8.417, 19.828], [2.37, 0.534, 18.649], [4.161, 3.059, 19.89], [5.881, 5.266, 23.984], [0.626, 2.859, 21.979], [7.932, 4.642, 15.304], [5.869, 0.461, 18.49], [5.879, 1.451, 22.46], [9.378, 2.823, 23.932], [2.375, 8.075, 23.93], [5.878, 0.015, 23.987], [2.379, 0.017, 23.988], [4.127, 0.336, 22.168], [7.627, 2.858, 21.976], [5.924, 4.24, 20.226], [9.168, 5.687, 18.62], [7.596, 3.075, 19.882], [0.614, 3.255, 19.87], [4.131, 8.388, 19.814], [2.408, 4.223, 20.078], [4.147, 1.729, 18.362], [0.628, 9.364, 23.559], [7.628, 9.363, 23.557], [9.379, 0.013, 23.988], [0.933, 5.144, 13.035], [2.4, 9.523, 20.085], [7.469, 6.957, 18.485], [9.406, 0.509, 18.653], [7.52, 4.44, 18.204], [7.629, 0.334, 22.17], [2.542, 5.65, 18.595], [5.838, 5.708, 18.788], [9.377, 8.072, 23.926], [0.706, 8.386, 19.802], [0.592, 4.884, 18.418], [7.63, 4.117, 23.557], [7.599, 1.81, 18.288], [9.377, 5.266, 23.986], [4.242, 4.437, 18.411], [0.629, 4.115, 23.563], [2.412, 1.723, 20.33], [5.877, 2.826, 23.928], [5.83, 6.998, 20.394], [0.629, 0.332, 22.169], [0.63, 5.581, 22.17], [2.377, 2.826, 23.934], [9.38, 6.7, 22.457], [4.119, 8.111, 21.974], [9.403, 9.484, 20.079], [4.127, 5.585, 22.169], [6.04, 0.625, 16.404], [9.508, 6.954, 20.195], [6.298, 10.216, 11.534], [4.086, 9.744, 18.127], [3.34, 6.118, 14.016], [5.898, 1.682, 20.281], [0.631, 0.129, 15.793], [5.884, 9.484, 19.952], [4.151, 10.163, 15.767], [1.58, 7.473, 17.901], [1.438, 7.918, 13.06], [0.792, 0.539, 14.209], [4.248, 5.233, 15.403], [1.677, 6.501, 13.853], [0.417, 9.892, 12.343], [0.985, 6.474, 15.428], [2.995, 5.226, 16.457], [0.62, 1.869, 18.452], [4.694, 3.692, 15.109], [7.046, 6.037, 15.346], [6.721, 2.965, 16.437], [4.207, 6.963, 18.434], [7.742, 9.701, 15.811], [2.15, 0.592, 16.486]]}, "structure_after_r2SCAN": {"cell_angstrom": [10.5, 10.5, 29.0], "elements": "O O O O Si O O Si Si Si O O Si O O O O Si Si O O O O O Si Si O Si O O O O O Si Si Si O Si Si Si Si O O O O O O Si O O O O O O O O O O Si Si Si O O Si O O Si O O O Si O O O Hf O O Hf O O O Hf O O Hf O Hf Hf O O O O Hf Hf Hf O O O Hf Hf O O O O O O O Hf Hf Hf Hf O O Hf Hf O O O O Hf O O Hf Hf O Hf O Hf O O O Hf O O O O O O Hf O O O O O O O O O V O Ca O O O V V Ca O O O O V Ca O Ca O", "tags": "0100101111100111011011101001101010000000011100100110101000010000011011102121121212222122211211122112222222111111122211111211211212121212222212111111111111111111111111", "positions_angstrom": [[6.782, 2.084, 7.25], [8.364, 8.686, 10.456], [2.41, 1.189, 8.047], [6.141, 0.869, 5.01], [0.922, 7.668, 16.734], [6.708, 7.78, 6.278], [5.066, 7.354, 11.91], [0.05, 2.156, 10.498], [10.41, 4.996, 9.533], [5.769, 7.804, 13.331], [2.981, 3.718, 12.081], [4.824, 8.987, 5.131], [7.979, 6.825, 6.696], [5.063, 2.139, 11.749], [4.576, 6.193, 9.599], [1.247, 4.962, 10.495], [10.348, 5.186, 7.932], [2.528, 0.421, 9.475], [8.346, 7.27, 9.657], [9.706, 1.882, 7.652], [1.451, 1.261, 10.368], [6.095, 6.338, 14.113], [9.531, 6.237, 10.104], [5.014, 4.557, 7.447], [5.356, 0.814, 10.855], [10.426, 5.354, 6.316], [1.465, 5.712, 5.864], [1.426, 4.152, 11.915], [2.092, 9.392, 9.121], [2.702, 5.34, 8.142], [9.943, 3.442, 9.706], [10.083, 3.88, 5.76], [0.415, 2.848, 11.939], [9.359, 0.531, 8.486], [7.016, 2.098, 5.637], [4.957, 0.007, 5.738], [5.346, 5.989, 5.188], [6.513, 0.741, 8.107], [1.21, 9.049, 7.77], [5.143, 7.518, 5.798], [9.977, 2.309, 6.106], [7.002, 6.508, 10.155], [8.951, 10.187, 12.572], [6.095, 6.068, 16.63], [9.336, 6.486, 5.821], [7.905, 10.429, 8.125], [3.89, 0.28, 10.342], [2.366, 6.455, 7.015], [0.948, 1.643, 5.771], [5.039, 8.802, 14.309], [6.095, 1.307, 9.521], [7.331, 5.355, 6.886], [7.257, 8.233, 12.825], [8.602, 1.874, 5.297], [4.061, 3.594, 9.718], [1.222, 7.476, 7.56], [6.362, 3.542, 5.237], [3.753, 7.246, 6.661], [2.174, 0.802, 6.451], [5.576, 6.238, 10.868], [5.979, 4.816, 6.166], [10.334, 9.829, 8.045], [5.356, 10.391, 7.336], [4.13, 4.898, 8.763], [1.809, 9.721, 6.423], [8.176, 10.003, 18.417], [4.403, 3.56, 11.324], [3.577, 0.885, 5.63], [9.489, 0.988, 10.054], [8.185, 7.692, 15.394], [7.778, 9.413, 11.847], [8.545, 7.534, 8.016], [8.074, 5.858, 22.337], [9.756, 1.99, 20.494], [2.822, 6.978, 22.634], [2.75, 7.228, 20.434], [9.717, 4.494, 20.255], [9.824, 1.726, 22.635], [1.042, 10.103, 18.482], [8.072, 8.385, 22.145], [5.464, 4.763, 11.581], [4.572, 4.394, 23.734], [4.564, 3.137, 22.151], [6.322, 8.35, 24.097], [2.822, 1.729, 22.635], [0.878, 9.056, 15.859], [6.324, 6.976, 22.629], [4.571, 9.643, 23.732], [2.825, 5.544, 24.164], [10.004, 7.236, 17.269], [9.997, 0.829, 16.638], [1.069, 8.384, 22.148], [8.088, 8.662, 20.031], [2.814, 0.796, 18.825], [4.592, 3.333, 20.056], [6.325, 5.542, 24.157], [1.07, 3.135, 22.152], [8.244, 4.871, 15.356], [6.3, 0.703, 18.694], [6.323, 1.726, 22.634], [9.823, 3.099, 24.105], [2.82, 8.351, 24.103], [6.322, 0.29, 24.16], [2.823, 0.292, 24.161], [4.572, 0.612, 22.341], [8.072, 3.134, 22.149], [6.358, 4.518, 20.377], [9.584, 5.932, 18.773], [8.024, 3.345, 20.05], [1.049, 3.527, 20.04], [4.57, 8.644, 20.007], [2.841, 4.503, 20.248], [4.597, 1.988, 18.523], [1.072, 9.64, 23.732], [8.073, 9.639, 23.73], [9.823, 0.289, 24.162], [1.037, 5.12, 13.143], [2.833, 9.798, 20.251], [7.896, 7.228, 18.657], [9.859, 0.776, 18.868], [7.942, 4.692, 18.338], [8.073, 0.61, 22.343], [2.962, 5.922, 18.765], [6.261, 5.976, 18.935], [9.822, 8.348, 24.1], [1.141, 8.661, 19.982], [1.017, 5.124, 18.576], [8.074, 4.392, 23.73], [8.031, 2.056, 18.454], [9.821, 5.542, 24.159], [4.659, 4.705, 18.563], [1.073, 4.391, 23.736], [2.857, 1.999, 20.489], [6.321, 3.102, 24.102], [6.266, 7.26, 20.554], [1.073, 0.608, 22.342], [1.074, 5.856, 22.343], [2.821, 3.101, 24.107], [9.824, 6.975, 22.63], [4.564, 8.386, 22.147], [9.859, 9.764, 20.289], [4.571, 5.86, 22.342], [6.482, 0.737, 16.592], [9.952, 7.235, 20.32], [6.368, 10.266, 11.536], [4.525, 9.99, 18.326], [3.542, 6.047, 14.046], [6.34, 1.956, 20.45], [1.037, 0.322, 16.011], [6.325, 9.748, 20.144], [4.587, 10.208, 15.99], [1.904, 7.685, 18.025], [1.655, 7.863, 13.112], [1.082, 0.732, 14.417], [4.647, 5.471, 15.494], [1.894, 6.455, 13.928], [0.551, 9.844, 12.773], [1.345, 6.599, 15.551], [3.462, 5.641, 16.617], [1.072, 2.128, 18.62], [5.064, 3.904, 15.382], [7.374, 6.269, 15.396], [7.138, 3.153, 16.59], [4.629, 7.241, 18.6], [8.245, 9.826, 16.192], [2.593, 0.748, 16.634]]}, "run_times": ["melt and quench of 2 cells with the learned potential PET-MAD, 64 runs (166 atoms): 2,355 to 5,177 s each on 4 vCPUs (AMD EPYC, Intel Xeon).", "r²SCAN relaxation, 128 runs (166 atoms): 123 to 894 s each on 16 vCPUs (AMD EPYC, Intel Xeon).", "HSE06 single point, 4 runs (166 atoms): 862 to 1,132 s each on 16 vCPUs (Intel Xeon)."]}